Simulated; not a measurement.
{"formula": "Sr2TiO3F2", "space_group": "P4/nmm", "property": "point defect", "of": {"defect": "Al on Ti's site"}, "method": {"name": "HSE06 supercell at one k-point, with the atoms held where r²SCAN left them after a search in PBEsol, and corrected for its size", "program": "VASP 6.6.1, with our DFT code for the band gap and the permittivities, and pydefect 0.10.1 for the correction", "known_error": "Only two deep acceptors' levels were checked, which were 0.06 and 0.13 eV deeper than measured; it binds localised holes less deeply than our study in r²SCAN, by up to 2 eV in the widest gaps."}, "notes": ["Charges from +1 to −1 were calculated, in a supercell of 128 atoms whose images lie 10.7 Å apart. There, at one mean-value k-point, away from Γ, VASP relaxed eight defect structures with PBEsol, and then, with r²SCAN, the best at each charge that the defect held. A relaxation stops, often at its first step in the second functional, once it is predicted to gain under 4 meV more in the first or 8 meV in the second, and that gain is counted. One that runs out of steps may have up to 50 meV left. The size correction (after Kumagai and Oba) uses a static permittivity of 10 to 22 by axis.", "Only the nearest neighbours are listed, so longer bonds may be left out.", "In such a compound of Ti, HSE06's gap may be too wide as well as too narrow, and the levels' depths err with it.", "The remaining notes are on the crystal's structure and ground state.", "The gap in r²SCAN is typically 20 to 30% too narrow, by our tests."], "caution": "Some of these results are doubtful; see the notes after them.", "values": {"host_band_gap_eV": 3.96, "stable_charges": [0, -1], "further_charges_may_be_stable": true, "transition_levels": [{"charges": "0/-1", "above_valence_band_eV": null, "below_conduction_band_eV": null}]}, "structure": {"origin_choice": 2, "cell": {"a": 3.778, "c": 15.694}, "sites": [["Sr", "2c", 0.25, 0.25, 0.0967], ["Sr", "2c", 0.25, 0.25, 0.3966], ["Ti", "2c", 0.25, 0.25, 0.7372], ["O", "2c", 0.25, 0.25, 0.8484], ["O", "4f", 0.75, 0.25, 0.2948], ["F", "2a", 0.75, 0.25, 0], ["F", "2c", 0.25, 0.25, 0.5566]], "relaxed_in": "r²SCAN", "starting_structure": "a calculated one from the Materials Cloud three-dimensional crystals database, as copied in the data set Massive Atomic Diversity"}, "ground_state": {"method": "r²SCAN", "program": "our DFT code", "energy_above_hull_meV_per_atom": 75, "magnetic_order": "none"}, "notes_on_the_results": {"notes": ["VASP then ran HSE06 on two of the defect's structures and on the perfect cell, with the atoms held. Those are the states that were stable in r²SCAN or might become so, and the hybrid hasn't tested any other charge. The valence-band top is the perfect cell's highest level, moved by r²SCAN's step from its k-point to the true top, and the gap of 4.0 eV is HSE06's by our DFT code.", "As the Fermi level rises through the gap, the defect's charge goes from 0 to −1. (0/−1) isn't settled: at a charge of 0, the study in r²SCAN, with self-interaction taken out, traps its hole, and the hybrid binds it less than that study does, and by under 0.6 eV if at all, on a structure from that study. It isn't known whether the defect can turn positive.", "Counting from the valence-band top, the study from r²SCAN's energies, in the same gap, has (0/−1) at 1.03 eV. That study's energy at a charge of 0 isn't plain r²SCAN's, whose self-interaction tends to spread a carrier. The trapped hole's energy is taken from its orbital, as calculated in the same structure without that carrier.", "At a charge of −1, it has 5 O at 1.75 to 1.92 Å, where Ti had 5 O at 1.75 to 1.95 Å.", "With self-interaction taken out, the study in r²SCAN traps a hole 1.03 eV from the valence-band top, at a charge of 0. Methods can differ by half an eV or more on such a carrier, even on one structure.", "These further numbers aren't settled. A state at a charge of 0 isn't counted, since a carrier is bound less than in r²SCAN with its self-interaction taken out. If it is counted, then by HSE06's own states, at 0 and −1, (0/−1) lies 0.28 eV above the valence-band top.", "No starting structure put a second hole into the first one's distortion, so a state with two may lie lower than any here, which would deepen its level or add one."]}, "run_times": {"this_property": ["Our DFT code, r²SCAN single point (16 atoms, 36 k-points): 7 s on 4 vCPUs (AMD EPYC).", "Our DFT code, HSE06 single point with band energies (16 atoms, 36 k-points, bands at 2 k-points): 45 s on 16 vCPUs (AMD EPYC).", "Our DFT code, r²SCAN single point with band energies (16 atoms, 98 k-points, bands at 4 k-points): 12 s on 4 vCPUs (AMD EPYC).", "Our DFT code, r²SCAN DFPT Γ-point phonons, permittivity and Born charges with their ground state (16 atoms, 36 k-points, further k-points of its own for the field's response): 26 s on 16 vCPUs (AMD EPYC).", "pydefect, finite-size charge corrections, 17 runs: 2 to 5 s each on 4 vCPUs, summing to 61 s.", "Its runs, timed or not, include those on the perfect crystal, and the semilocal search for the defect's structures."]}}